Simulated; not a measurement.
{"formula": "C7H9AuCl2N", "space_group": "C2/m", "property": "effective masses", "method": {"name": "r²SCAN+rVV10 without spin–orbit coupling or phonons, as the bare bands' conductivity masses, averaged over each edge's carriers at 300 K", "program": "The DFT code and BoltzTraP2 26.3.1", "known_error": "We have no test on crystals of molecules, whose masses depend strongly on the functional, and whose real carriers often hop as small polarons."}, "notes": ["A carrier's mass is the harmonic mean over directions.", "The distance to the next band is the least at one k-point, among the states within 0.1 eV of the edge.", "Spin–orbit coupling on its heavy atoms can change the masses markedly.", "Values are capped at 50 mₑ. A heavier mass is only rough, and the interpolation's noise can make it far too light.", "Coordinates of k are in the reciprocal axes of the conventional cell."], "caution": "The crystal's structure or ground state is in some doubt; see the notes after the results.", "structure": {"cell": {"a": 17.562, "b": 6.556, "c": 8.025, "beta": 109.47}, "sites": [["N", "4i", 0.1191, 0, 0.1623], ["H", "4i", 0.0136, 0, 0.3223], ["H", "4i", 0.0945, 0, 0.8279], ["H", "4i", 0.2305, 0, 0.5921], ["H", "4i", 0.3059, 0, 0.1363], ["H", "4i", 0.3425, 0, 0.4667], ["H", "8j", 0.0785, 0.1352, 0.5047], ["H", "8j", 0.1852, 0.1346, 0.8549], ["Au", "2a", 0, 0, 0], ["Au", "2b", 0, 0.5, 0], ["C", "4i", 0.0733, 0, 0.4218], ["C", "4i", 0.138, 0, 0.3405], ["C", "4i", 0.1593, 0, 0.8961], ["C", "4i", 0.1792, 0, 0.0915], ["C", "4i", 0.2179, 0, 0.4507], ["C", "4i", 0.2598, 0, 0.1986], ["C", "4i", 0.2799, 0, 0.3805], ["Cl", "4i", 0.362, 0, 0.8648], ["Cl", "4i", 0.4826, 0, 0.2731]], "relaxed_in": "r²SCAN+rVV10", "starting_structure": "a measured one from the Crystallography Open Database"}, "values": {"electron_mass_mₑ": 1.6, "electron_masses_by_direction_mₑ": {"along c": 0.53, "along b": "over 50", "normal to the bc plane": "over 50"}, "electron_density_of_states_mass_mₑ": 8.0, "effective_density_of_conduction_states_at_300_K_per_cm3": 5.7e+20, "conduction_bottom_at": "zone-boundary point k = (0.5, 0.5, 0)", "distance_to_the_next_conduction_band_eV": 1.83, "hole_mass_mₑ": 1.7, "hole_masses_by_direction_mₑ": {"along b": 0.61, "at 15° from the normal to the bc plane": 10, "at 15° from c": 19}, "hole_density_of_states_mass_mₑ": 3.1, "effective_density_of_valence_states_at_300_K_per_cm3": 1.4e+20, "valence_top_at": "zone-boundary point k = (1, 0, −0.5)", "distance_to_the_next_valence_band_eV": 0.04}, "ground_state": {"method": "r²SCAN+rVV10", "program": "dft", "energy_above_hull_meV_per_atom": 175, "magnetic_order": "none"}, "notes_on_the_results": {"notes": ["Electrons, whose edge lies at the zone-boundary point k = (0.5, 0.5, 0): 0.53 mₑ along c, 3300 along b and 5200 normal to the bc plane, with a harmonic mean of 1.60. Their density-of-states mass, with all bands and valleys, is 8.03 mₑ. At the edge's own wavevector, the next band lies 2.24 eV higher. Among the states within 0.1 eV of the edge, that vertical distance falls to about 1.83 eV.", "The remaining notes are on the crystal's structure and ground state.", "Its volume ends 8% smaller than in the measured structure from which it began. The calculation leaves out thermal and zero-point expansion.", "In our tests on crystals of molecules, so narrow a gap in r²SCAN+rVV10 was typically 25 to 40% narrower than HSE06's."]}, "run_times": {"this_property": ["r²SCAN+rVV10 single point with band energies, 5 runs (40 atoms, 30 k-points): from 12 s (bands at 40 k-points) to 1.7 min (bands at 320 k-points) on 16 vCPUs, summing to 3.6 min.", "BoltzTraP2, band interpolation and Boltzmann transport (40 atoms, 4 bands, 483 irreducible k-points): 4 s on 4 vCPUs (AMD EPYC).", "Together these used 58 vCPU-minutes."]}}